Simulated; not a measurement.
{"formula": "TlPbFeF6", "space_group": "P3", "property": "relaxed structure and formation energy", "method": {"name": "r²SCAN+U (U = 2.5 eV on Fe)", "program": "dft", "known_error": "On oxides and halides with a U in our tests, it missed measured formation enthalpies by 0.03 eV per atom and volumes by 1% on average. Its competing phases and elements may have used any of our builds. Put on one zero, their energies agreed within 0.13 meV per atom in nine of ten, but about one magnetic run in fifty ended in another state."}, "notes": ["A learned potential took the relaxation's first steps, and DFT finished it. No distortion of lower symmetry was looked for, except any that an order of spins or orbitals brings, so the crystal may be unstable against one.", "The values with spin–orbit coupling rest on a further run, with no atom moved and the spins started along c. All the others leave it out. In our tests on four compounds of Pb, formation energies lay 0.12 eV per atom below measured enthalpies on average without the coupling, and 0.03 below with it.", "The hull is built from a list of measured and predicted phases of these elements, in the same method. Most of those were relaxed by a learned potential and then loosely by DFT, which in a few left the potential's cell as it was.", "The energies of the metals with a U, and of O₂, F₂ and Cl₂, each have a shift that is fitted to measured formation enthalpies.", "In our tests on fluorides of Cr and Co, the method favoured the metal's higher valence by about 0.2 eV per metal atom, which bears on the energy above the hull.", "A label such as F1 counts that element's sites, in the structure's order.", "The formation energy is relative to hcp Tl, fcc Pb, Fe's fitted energy and F₂'s fitted energy.", "Our list of phases has no other structure of this formula, so none was compared.", "Its gap is called direct or indirect in the zone of the magnetic cell, which is twice as large as the crystal's primitive cell and folds its bands.", "In our tests on five chlorides and bromides, the gap in r²SCAN with a U was up to 1.5 eV too narrow. We have tested no fluoride, whose gap may be several eV too narrow.", "r²SCAN+U can choose the wrong magnetic order, or give one to a crystal that really has none."], "values": {"formation_energy_eV_per_atom": -2.459, "energy_above_hull_meV_per_atom": 31, "band_gap_eV": 2.93, "gap_is_direct": false, "least_direct_gap_eV": 2.97, "density_g_per_cm3": 6.79, "volume_Å3_per_atom": 15.8, "magnetic_order": "antiferromagnetic", "kind_of_order_is_decided_in_this_method": true, "net_moment_μB_per_formula_unit": 0.0, "formation_energy_with_spin_orbit_eV_per_atom": -2.395, "band_gap_with_spin_orbit_eV": 2.9, "dimensions_of_bonding": 3, "is_polar": true, "nearest_neighbours_Å": {"Fe–F": 1.93, "Pb–F": 2.41, "Tl–F": 2.73}, "neighbours": {"Tl": "9 F (3 at 2.73, 3 at 2.82 and 3 at 3.18 Å) [3 more F at 3.34 Å]", "Pb": "6 F (3 at 2.41 and 3 at 2.61 Å)", "Fe": "6 F (3 at 1.93 and 3 at 1.96 Å) [FeF₆ octahedron, angles 83 to 96°]", "F1": "1 Fe at 1.93 Å, 1 Pb at 2.61 Å and 1 Tl at 2.73 Å", "F2": "1 Fe at 1.96 Å, 1 Pb at 2.41 Å (Fe–F–Pb 103°) and 2 Tl at 2.82 and 3.18 Å"}, "shortest_distances_of_other_pairs_Å": {"Pb–Fe": 3.43, "Tl–Fe": 3.78}, "lowest_mixture_of_other_formulas": [{"formula": "TlFeF4", "space_group": "C2/c", "share_of_atoms": 0.667, "formation_energy_eV_per_atom": -2.45, "structure_is_by_analogy": true}, {"formula": "PbF2", "space_group": "Fm-3m", "share_of_atoms": 0.333, "formation_energy_eV_per_atom": -2.571, "structure_is_from": "the Materials Project"}], "energy_above_that_mixture_meV_per_atom": 31}, "structure": {"cell": {"a": 5.814, "c": 4.858}, "sites": [["Tl", "1a", 0, 0, 0], ["Pb", "1b", "1/3", "2/3", 0.4955], ["Fe", "1c", "2/3", "1/3", 0.6406], ["F", "3d", 0.3533, 0.2326, 0.4211], ["F", "3d", 0.4686, 0.0013, 0.8486]], "relaxed_in": "r²SCAN+U (U = 2.5 eV on Fe)", "before_relaxation": {"source": "a calculated one from the Alexandria database", "space_group": "P3", "cell": {"a": 5.952, "c": 5.267}, "sites": [["Tl", "1a", 0, 0, 0], ["Pb", "1b", "1/3", "2/3", 0.4823], ["Fe", "1c", "2/3", "1/3", 0.5844], ["F", "3d", 0.3642, 0.2613, 0.3783], ["F", "3d", 0.4515, 0.0148, 0.7857]]}}, "notes_on_the_results": {"notes": ["The lowest orders that were compared lie within 1 meV per magnetic atom of each other, so in this method the crystal would order only below about 10 K, if at all, unless other pairs of spins couple more strongly.", "Through its 9 F, Tl shares edges with 3 Pb and 3 Fe, and corners with 6 Tl, 3 Pb and 3 Fe. Through its 6 F, Pb shares edges with 3 Tl and 3 Fe, and corners with 3 Tl. Through its 6 F, Fe shares edges with 3 Tl and 3 Pb, and corners with 3 Tl.", "Occupations of the d shells' natural orbitals, out of 1 for each spin, with U = 2.5 eV on Fe: Fe, majority 1.00 × 2, 0.99 × 3 and minority 0.21 × 2, 0.08 × 2, 0.07."]}, "run_times": {"relaxation_and_ground_state": ["The learned potential PET-OMat, first guess at the structure, which DFT may not use (9 atoms): 6 s on 4 vCPUs (AMD EPYC).", "r²SCAN+U single point, 6 runs (spin-polarised): from 7 s (9 atoms, 4×4×4 k-mesh, light settings) to 28 s (9 atoms, 144 k-points, light settings) on 4 vCPUs (Intel Xeon), summing to 89 s.", "r²SCAN+U single point, 5 runs (18 atoms, spin-polarised, light settings): from 7 s (32 k-points) to 15 s (72 k-points) on 16 vCPUs (Intel Xeon), summing to 47 s.", "r²SCAN+U relaxation, 7 runs (spin-polarised): from 9 s (9 atoms, 80 k-points, 2 steps) to 2.6 min (18 atoms, 192 k-points, 2 steps) on 16 vCPUs (Intel Xeon), summing to 4.4 min.", "r²SCAN+U single point (9 atoms, 4×4×4 k-mesh, light settings): 9 s on 4 vCPUs (Intel Xeon).", "r²SCAN+U single point with band energies, 4 runs (18 atoms, spin-polarised): from 9 s (24 k-points, bands at 15 k-points) to 76 s (192 k-points, bands at 155 k-points) on 16 vCPUs (Intel Xeon), summing to 2.9 min.", "r²SCAN+U+SOC single point with band energies (18 atoms, 24 k-points, bands at 15 k-points): 44 s on 16 vCPUs (Intel Xeon).", "Together these used 2.4 vCPU-hours."]}}